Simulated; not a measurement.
{"formula": "CsTa3O6(SeO3)2", "space_group": "P-3m1", "property": "relaxed structure and ground state", "method": {"name": "optB88-vdW", "program": "VASP 6.6.1", "in_general": "The crystal is relaxed with density functional theory in VASP, a plane-wave PAW code, using optB88-vdW, a nonlocal van der Waals functional, with spin. DFT starts from a learned potential's guess (PET-MAD or PET-OMat) where that lies near the starting structure, and from the starting structure too where the guess goes far. A few collinear magnetic orders are tried wherever a moment survives, and the relaxation keeps the starting symmetry unless such an order lowers it. All this is at 0 K, for perfectly ordered crystals, without zero-point energy, spin–orbit coupling or a Hubbard U. VASP gives the energies, forces and stresses, and our own optimiser moves the atoms and the cell, with the stress corrected for the finite cutoff."}, "values": {"volume_Å3_per_atom": 15.72, "density_g_per_cm3": 6.02, "formation_energy_eV_per_atom": -2.339, "band_gap_eV": 2.62, "least_direct_gap_eV": 2.62, "magnetic_order": "none"}, "structure": {"cell": {"a": 5.591, "c": 10.454}, "sites": [["Cs", "1a", 0, 0, 0], ["Ta", "1b", 0, 0, 0.5], ["Ta", "2d", "1/3", "2/3", 0.2958], ["Se", "2d", "1/3", "2/3", 0.7548], ["O", "6i", 0.1658, 0.8342, 0.3893], ["O", "6i", 0.4936, 0.5064, 0.8315]], "relaxed_in": "optB88-vdW", "starting_structure": "a measured one from the Crystallography Open Database", "before_relaxation": {"space_group": "P-3m1", "cell": {"a": 5.515, "c": 10.571}, "sites": [["Cs", "1a", 0, 0, 0], ["Ta", "1b", 0, 0, 0.5], ["Ta", "2d", "1/3", "2/3", 0.3004], ["Se", "2d", "1/3", "2/3", 0.7527], ["O", "6i", 0.166, 0.834, 0.3913], ["O", "6i", 0.4934, 0.5066, 0.8253]]}}, "measured": ["Measured at an unlisted temperature: a = 5.515 Å and c = 10.571 Å (Cao et al., Inorganic Chemistry, 2015; COD 4343180). The relaxed volume is 1.6% larger. In the measured cell, the relaxed fractional coordinates put every atom within 0.07 Å of its measured place."], "notes_on_the_results": {"notes": ["Relaxed CsTa₃O₆(SeO₃)₂: space group P-3m1, 18 atoms in the primitive cell, 15.72 Å³ per atom, 6.02 g/cm³", "Neighbours: Cs has 12 O at 3.30 Å. Ta1 has 6 O at 1.98 Å [TaO₆ octahedron]. Ta2 has 6 O (3 at 1.89 and 3 at 2.14 Å) [TaO₆ octahedron, uneven bonds, angles 85 to 96°]. Se has 3 O at 1.75 Å [SeO₃ trigonal pyramid]. O1 has 2 Ta at 1.89 and 1.98 Å (175° apart). O2 has 1 Se at 1.75 Å, 1 Ta at 2.14 Å (Se–O–Ta 114°) and 2 Cs at 3.30 Å. The shortest Ta–Ta distance is 3.87 Å.", "Formation energy: −2.339 eV per atom, from bcc Cs (space group Im-3m), bcc Ta (space group Im-3m), trigonal Se (space group P3_121) and O₂ molecules.", "Magnetism: no moments survive from a start with parallel spins.", "Band gap (optB88-vdW): 2.62 eV, direct, at Γ."]}, "run_times": {"this_calculation": ["VASP, optB88-vdW single point, 2 runs (18 atoms): 2.8 min (81 k-points) and 4.7 min (36 k-points, spin-polarised, light settings) on 32 vCPUs (Intel Xeon).", "The learned potential PET-OMat, finite-difference Hessian to precondition DFT's relaxation (18 atoms): 9 s on 4 vCPUs (Intel Xeon).", "VASP, optB88-vdW relaxation (18 atoms, 36 k-points, 4 steps): 3.1 min on 32 vCPUs (Intel Xeon).", "VASP, optB88-vdW single point with band energies (18 atoms, 36 k-points, bands at 54 k-points): 99 s on 32 vCPUs (Intel Xeon).", "Together these used 6.5 vCPU-hours."]}}